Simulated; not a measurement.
{"formula": "CaSi(BO3)2", "space_group": "R-3", "property": "point defect", "of": {"defect": "O vacancy"}, "method": {"name": "r²SCAN supercell at one k-point, searched from several starting structures in PBEsol, corrected for its size, and set against HSE06's band edges", "program": "VASP 6.6.1, with our DFT code for the band edges and the permittivity, and pydefect 0.10.1 for the correction", "known_error": "Seven anion vacancies' levels were 0.6 eV from measured ones on average; formation energies were 0.5 eV off for Schottky and Frenkel pairs, nearly all in halides, and a like calculation of neutral oxygen vacancies was 0.8 eV off."}, "notes": ["Charges from +2 to −2 were calculated, in a supercell of 110 atoms whose images lie 10.6 Å apart. There, at one mean-value k-point, away from Γ, VASP relaxed ten defect structures with PBEsol, and then, with r²SCAN, the best at each charge that the defect held. A relaxation stops, often at its first step in the second functional, once it is predicted to gain under 4 meV more in the first or 8 meV in the second, and that gain is counted. One that runs out of steps may have up to 50 meV left. The size correction (after Kumagai and Oba) uses a static permittivity of 7.3 to 9.0 by axis.", "The remaining notes are on the crystal's structure and ground state.", "The gap in r²SCAN is typically 20 to 30% too narrow, by our tests."], "caution": "Some of these results are doubtful; see the notes after them.", "structure": {"cell": {"a": 4.616, "c": 15.314}, "sites": [["Ca", "3a", 0, 0, 0], ["Si", "3b", 0, 0, 0.5], ["B", "6c", 0, 0, 0.2307], ["O", "18f", 0.0102, 0.4048, 0.9016]], "relaxed_in": "r²SCAN", "starting_structure": "a calculated one from the Open Quantum Materials Database"}, "values": {"host_band_gap_eV": 7.85, "stable_charges": [2, 0, -1, -2], "transition_levels": [{"charges": "+2/0", "above_valence_band_eV": 4.18, "below_conduction_band_eV": 3.67}, {"charges": "0/-1", "above_valence_band_eV": 6.47, "below_conduction_band_eV": 1.38}, {"charges": "-1/-2", "above_valence_band_eV": 7.35, "below_conduction_band_eV": 0.5}], "formation_energy_with_fermi_level_at_valence_band_top_eV": {"+2": -6.04, "+1": -1.42, "0": 2.33, "-1": 8.8, "-2": 16.16}, "formation_energy_with_fermi_level_in_mid_gap_eV": 1.82, "growth_for_these_energies": {"favours_the_defect": "most", "chemical_potentials_from_elements_at_0_K_eV": {"O": -4.33}, "in_equilibrium_with": ["the phases into which the crystal would decompose, in its place", "solid CaB₂O₄ from the Materials Project", "solid CaSi₂B₂O₈ from the Materials Project", "solid B₆O from the Materials Project", "solid Ca₂SiB₂O₇ from the Materials Project"]}, "opposite_growth": {"chemical_potentials_from_elements_at_0_K_eV": {"O": -1.1}, "in_equilibrium_with": ["the phases into which the crystal would decompose, in its place", "O₂ gas at 1000 K and 1 bar"], "adds_to_formation_energy_eV": 3.23}, "unpaired_electrons": {"+2": 0, "0": 0, "-1": 1, "-2": 0}, "capture_of_a_carrier": {"charge_before": 1, "captures": "electron", "zero_phonon_line_eV": 4.1, "relaxation_energy_eV": 1.97, "mean_phonon_energy_meV": 82, "huang_rhys_factor": 23.9, "classical_barrier_to_nonradiative_capture_eV": 0.58, "emission_peak_if_radiative_eV": 2.13, "emission_width_at_300_K_eV": 0.99}}, "ground_state": {"method": "r²SCAN", "program": "our DFT code", "energy_above_hull_meV_per_atom": 68, "magnetic_order": "none"}, "notes_on_the_results": {"notes": ["Aligned by the mean electrostatic potential, HSE06's valence-band top lies 0.89 eV below r²SCAN's, and its conduction-band bottom 0.22 eV above r²SCAN's, whose gap is 6.74 eV with the supercell's settings. Unless it is said below, a deep level stays put while those edges move, so its depth changes by that edge's shift.", "The level (+2/0) takes more than one electron at once (negative U), and there the charge +1 lies 0.43 eV higher.", "At a charge of +2, one B atom nearby moves 1.0 Å away from the site, and then has 3 O at 1.33 to 1.47 Å. At a charge of 0, its nearest B (at first 1.37 Å away) moves about 0.25 Å inwards. At a charge of −1, with one unpaired electron and 51% of the atoms' spin on one B, its nearest B (at first 1.37 Å away) moves about 0.35 Å inwards. At a charge of −2, its nearest B (at first 1.37 Å away) moves about 0.4 Å inwards.", "These energies put the crystal 68 meV per atom above its competing phases of other formulas, so it is taken as level with them, which narrows the chemical potentials' range or fixes them.", "At a charge of +1 the defect can capture an electron from the conduction-band bottom, which frees 4.10 eV. The atoms then move, by 3.6 amu^½ Å in mass-weighted distance, and give 1.97 eV to phonons, so the emission peaks at 2.13 eV. Of that relaxation, 0.42 eV is the correction for the cell's size, mostly for the ions' polarisation beyond it. The motion and its forces are only those within the cell. By the forces that set off that motion, the phonons' mean energy is 82 meV, and so the Huang–Rhys factor is 24. That makes the band 0.95 eV wide at half its height in the cold, and 0.99 eV at 300 K. The two states' parabolas cross 0.58 eV up, which is the classical barrier to capture without light. Any error in HSE06's gap passes into these energies. This capture is at the level (+1/0), 3.75 eV above the valence-band top and 4.10 eV below the conduction-band bottom. That isn't among the levels above, since the state at a charge of +1 misses being stable by 0.43 eV where it comes nearest. In that state, with one unpaired electron and 52% of the atoms' spin on one B, its nearest B (at first 1.37 Å away) moves about 0.05 Å outwards. Stiff modes rule the phonons' mean energy, so the Huang–Rhys factor is a lower bound. The electron is taken from its band's edge, though by this method it first traps itself in this crystal, by 1.11 eV, which would lower the zero-phonon line by as much. In our tests in GaN, this method's emission peaks were 0.15 to 0.9 eV too low.", "O₂ is taken as no richer than at 1000 K and 1 bar, and all else is at 0 K. With the Fermi level less than 3.02 eV above the valence-band top its energy is below zero, so it would form until it had pushed the Fermi level back. No growth is in equilibrium with so unstable a crystal. Its own atoms' chemical potentials are on average 0.07 eV higher than those that are used, and one element's may be many times that, which would shift the formation energies, but not the levels.", "By this method, the last electron at a charge of −2 is bound hardly more deeply, if at all, than one that traps itself in the perfect crystal, which gains 1.11 eV with its self-interaction avoided. So it may belong or pass to the host, and that charge may not be stable. Only the nearest neighbours are listed, so longer bonds may be left out. HSE06 often makes so wide a gap too narrow, by a few tenths of an eV or, in the widest, by over 2 eV, so levels may lie further from one edge or both than is given, and one just inside the true gap may be missed. The edges' error also passes into the formation energies of charged states, and of those with a shallow or localised carrier."]}, "run_times": {"this_property": ["Our DFT code, r²SCAN single point (10 atoms, 100 k-points): 5 s on 4 vCPUs (AMD EPYC).", "Our DFT code, HSE06 single point with band energies (10 atoms, 4×4×4 k-mesh, bands at 2 k-points): 29 s on 16 vCPUs (AMD EPYC).", "Our DFT code, r²SCAN single point with band energies (10 atoms, 200 k-points, bands at 4 k-points): 9 s on 4 vCPUs (AMD EPYC).", "Our DFT code, r²SCAN DFPT Γ-point phonons, permittivity and Born charges with their ground state (10 atoms, 100 k-points, further k-points of its own for the field's response): 13 s on 16 vCPUs (AMD EPYC).", "pydefect, finite-size charge corrections, 13 runs: 2 to 4 s each on 4 vCPUs, summing to 32 s.", "Its runs, timed or not, include those on the perfect crystal, and any on an element, but not those behind its hull of competing phases."]}}